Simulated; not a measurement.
{"formula": "MgNi15Al4", "space_group": "P4/mmm", "property": "electric field gradients and quadrupole couplings", "method": {"name": "r²SCAN", "program": "our DFT code", "known_error": "In our tests on 74 crystals, none a known magnet or with a U, 83 quadrupole couplings lay typically 10% from the measured ones, but small ones can be far off, and in four salts with nearly degenerate d orbitals Fe's Mössbauer splittings were mostly 1.6 to 3 times too large."}, "notes": ["The gradients are for atoms at rest. Vzz is the tensor's principal value of largest size. A coupling is the size of eQVzz/h, for the isotope's tabulated quadrupole moment Q (Stone, IAEA, INDC(NDS)-0833, 2021). A site's number counts its element's sites in the structure's order.", "The gradients are those of the magnetic state, whose order, uneven filling of the orbitals or slight distortion can give a site a gradient or an asymmetry that the structure's symmetry forbids. Where it makes a site's atoms differ, the largest is given. An NQR line leaves out the hyperfine field of that order, which would split it.", "The remaining notes are on the crystal's structure and ground state.", "r²SCAN can give a metal moments that are too large, or that the real one lacks, and can choose the wrong order."], "caution": "Some of these results are doubtful; see the notes after them.", "structure": {"cell": {"a": 3.544, "c": 17.684}, "sites": [["Mg", "1a", 0, 0, 0], ["Ni", "1c", 0.5, 0.5, 0], ["Ni", "2e", 0, 0.5, 0.5], ["Ni", "2h", 0.5, 0.5, 0.2032], ["Ni", "2h", 0.5, 0.5, 0.4011], ["Ni", "4i", 0, 0.5, 0.1047], ["Ni", "4i", 0, 0.5, 0.3018], ["Al", "2g", 0, 0, 0.2025], ["Al", "2g", 0, 0, 0.4009]], "relaxed_in": "r²SCAN", "starting_structure": "a calculated one from the Alexandria database"}, "values": {"sites": {"Mg": {"Vzz_1e21_V_per_m2": 0.16, "asymmetry": 0.0, "isotope": "25Mg", "quadrupole_coupling_size_MHz": 0.787, "highest_NQR_line_MHz": 0.236}, "Ni1": {"Vzz_1e21_V_per_m2": -0.15, "asymmetry": 0.0, "isotope": "61Ni", "quadrupole_coupling_size_MHz": 0.586, "highest_NQR_line_MHz": 0.293}, "Ni2": {"Vzz_1e21_V_per_m2": -1.63, "asymmetry": 0.13, "isotope": "61Ni", "quadrupole_coupling_size_MHz": 6.4, "highest_NQR_line_MHz": 3.21}, "Ni3": {"Vzz_1e21_V_per_m2": -1.2, "asymmetry": 0.0, "isotope": "61Ni", "quadrupole_coupling_size_MHz": 4.7, "highest_NQR_line_MHz": 2.35}, "Ni4": {"Vzz_1e21_V_per_m2": -1.47, "asymmetry": 0.0, "isotope": "61Ni", "quadrupole_coupling_size_MHz": 5.77, "highest_NQR_line_MHz": 2.89}, "Ni5": {"Vzz_1e21_V_per_m2": -0.59, "asymmetry": 0.78, "isotope": "61Ni", "quadrupole_coupling_size_MHz": 2.32, "highest_NQR_line_MHz": 1.27}, "Ni6": {"Vzz_1e21_V_per_m2": -1.56, "asymmetry": 0.3, "isotope": "61Ni", "quadrupole_coupling_size_MHz": 6.13, "highest_NQR_line_MHz": 3.11}, "Al1": {"Vzz_1e21_V_per_m2": -0.12, "asymmetry": 0.0, "Vzz_axis": "along c", "isotope": "27Al", "quadrupole_coupling_size_MHz": 0.418, "highest_NQR_line_MHz": 0.125}, "Al2": {"Vzz_1e21_V_per_m2": 0.03}}}, "ground_state": {"method": "r²SCAN", "program": "our DFT code", "energy_above_hull_meV_per_atom": 19, "magnetic_order": "ferromagnetic"}, "notes_on_the_results": {"notes": ["By Löwdin's projections, Al1's p orbital along the axis of Vzz holds 0.88 electrons, and the two across it 0.85 each on average; Al2's p orbital along the axis of Vzz holds 0.84 electrons, and the two across it 0.84 each on average. These counts move charge from anions to cations, so they compare only between sites with like neighbours, and to about 0.03 electron. In our tests an imbalance of under 0.2 electron followed the gradient poorly.", "The gradient at Ni1, Ni2, Ni3, Ni4, Ni5 and Ni6 is less sure than the known error says. In our repeats of gradients over 0.3 × 10²¹ V/m² that passed our other checks, our DFT code's and VASP's sizes differed by over a quarter at 17 of 48 sites of Ni and 12 of 44 of Ir, against 4% of all others.", "At Mg, Ni1, Ni2, Ni3, Ni4, Ni5 and Ni6, a coarser mesh of k-points may change the gradient by up to a quarter, or by 0.04 × 10²¹ V/m² where it is small.", "At Al2 the asymmetry comes out as 0.00, with Vzz along c, and 27Al's coupling and highest NQR line as 0.1 and 0.03 MHz. Only Vzz is given as a value, and it shows only that the gradient is near zero, since in a metal so small a one may be mostly the k-mesh's noise."]}, "run_times": {"this_property": ["Our DFT code, r²SCAN single point with electric field gradients, 2 runs (20 atoms, spin-polarised): 53 s (392 k-points) and 54 s (900 k-points) on 16 vCPUs.", "Our DFT code, r²SCAN single point (20 atoms, 1,014 k-points, spin-polarised): 92 s on 16 vCPUs (AMD EPYC).", "Together these used 53 vCPU-minutes."]}}